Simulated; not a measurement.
{"formula": "Sc3Fe7B2", "space_group": "R-3m", "property": "orbital make-up of the electronic states", "method": {"name": "r²SCAN, with Löwdin's projections of the states", "program": "our DFT code", "known_error": "In our tests on 61 crystals, our DFT code and VASP agreed within 0.05 eV on a centre and 1 point on a share nine times in ten, but another choice of orbitals often changes a share by 10 to 60% of itself, and typically moves a centre by 0.1 eV, or by 0.3 for an early metal's d and 0.7 for a metal's p."}, "notes": ["Our DFT code projects the states on free atoms' orbitals, made orthogonal by Löwdin's method, and our own script averages over energy, so counts and shares are approximate.", "A shell's centre is the mean energy of the middle 80% of its filled states, over all its element's atoms, and its marks are the means around their 10% and 90% points. Its count includes its share of the bonds, so a formally empty shell has one too.", "Energies are from the Fermi level, and states are counted down to −12 eV, or −17 for Sc 3d and B 2p. A shell may have gaps between its marks, so its centre is a mean and needn't be a level. Weight in a distant band can pull a mark far out, and the centre too.", "Densities of states are of both spins, and are converged to about 5%, except beside narrow peaks and in dips. Those at the Fermi level are averaged over about 0.1 eV, so beside a steep edge they take in its tail.", "The rest of the states lies in shells that aren't named, such as most elements' outer s, or in no orbital, as between the atoms. Most metals' empty p shells aren't projected on, so their neighbours' counts and shares take in part of that weight.", "The d shell of Sc is wide enough to take in part of the neighbours' states, so its weight in the filled states and at the Fermi level can be too high.", "The remaining notes are on the crystal's structure and ground state.", "r²SCAN puts the magnetic metals Cr, Fe and Co too low in energy beside many of their compounds, so one that has been made can seem unstable, most of all where that element is among its competing phases.", "r²SCAN can give a metal moments that are too large, or that the real one lacks, and can choose the wrong order."], "values": {"filled_shells": {"Sc 3d": {"electrons_per_atom": 1.9, "centre_eV": -1.94, "lower_mark_eV": -4.5, "upper_mark_eV": -0.6}, "Fe 3d": {"electrons_per_atom": 6.8, "centre_eV": -2.62, "lower_mark_eV": -4.5, "upper_mark_eV": -1.0}, "B 2p": {"electrons_per_atom": 2.8, "centre_eV": -4.04, "lower_mark_eV": -6.3, "upper_mark_eV": -1.2}}, "states_at_the_fermi_level_per_eV_per_atom": 0.37, "mean_states_per_eV_per_atom_in_ranges_from_the_fermi_level": {"−1.5 to 0 eV": 0.9, "−0.3 to 0 eV": 0.33, "0 to 0.3 eV": 0.57, "0 to 1.5 eV": 0.85}, "shares_at_the_fermi_level_percent": {"Fe 3d": 60, "Sc 3d": 17, "B 2p": 9, "the rest": 13}, "states_at_the_fermi_level_per_eV_per_atom_of_its_element": {"Sc 3d": 0.26, "Fe 3d": 0.38, "B 2p": 0.21}}, "structure": {"cell": {"a": 4.986, "c": 21.235}, "sites": [["Sc", "3a", 0, 0, 0], ["Sc", "6c", 0, 0, 0.143], ["Fe", "3b", 0, 0, 0.5], ["Fe", "18h", 0.1666, 0.8334, 0.2622], ["B", "6c", 0, 0, 0.3326]], "relaxed_in": "r²SCAN", "starting_structure": "a calculated one from the Alexandria database"}, "ground_state": {"method": "r²SCAN", "program": "our DFT code", "energy_above_hull_meV_per_atom": 49, "magnetic_order": "ferrimagnetic"}, "notes_on_the_results": {"notes": ["Within 1.5 eV of the Fermi level the density of states, per eV and atom and averaged over about 0.1 eV, is highest (1.72) at −1.25 eV. It stays above half of that from −1.98 to −0.73 eV, which reaches beyond those 1.5 eV. Within 1.5 eV of the Fermi level it is lowest (0.30) at −0.40 eV."]}, "run_times": {"this_property": ["Our DFT code, r²SCAN single point with density of states (12 atoms, 9×9×9 k-mesh, 16×16×16 k-mesh for the density of states, spin-polarised): 85 s on 16 vCPUs (AMD EPYC)."]}}